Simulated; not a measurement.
{"formula": "CaMg(CO3)2", "space_group": "R-3", "property": "relaxed structure and ground state", "method": {"name": "revPBE", "program": "dft", "in_general": "The crystal is relaxed with density functional theory in a plane-wave PAW code, using revPBE, a GGA functional, with spin. DFT starts from a learned potential's guess (PET-MAD or PET-OMat) where that lies near the starting structure, and from the starting structure too where the guess goes far. A few collinear magnetic orders are tried wherever a moment survives, and the relaxation keeps the starting symmetry unless such an order lowers it. All this is at 0 K, for perfectly ordered crystals, without zero-point energy, spin–orbit coupling, a Hubbard U or long-range dispersion forces."}, "structure": {"cell": {"a": 4.895, "c": 16.525}, "sites": [["Ca", "3a", 0, 0, 0], ["Mg", "3b", 0, 0, 0.5], ["C", "6c", 0, 0, 0.2428], ["O", "18f", 0.0323, 0.28, 0.2438]], "relaxed_in": "revPBE", "starting_structure": "a measured one from the Crystallography Open Database", "before_relaxation": {"space_group": "R-3", "cell": {"a": 4.807, "c": 16.002}, "sites": [["Ca", "3a", 0, 0, 0], ["Mg", "3b", 0, 0, 0.5], ["C", "6c", 0, 0, 0.2429], ["O", "18f", 0.0354, 0.2834, 0.2439]]}}, "values": {"volume_Å3_per_atom": 11.43, "density_g_per_cm3": 2.68, "formation_energy_eV_per_atom": -2.025, "band_gap_eV": 5.1, "least_direct_gap_eV": 5.49, "magnetic_order": "none"}, "measured": ["Measured at 297 K: a = 4.807 Å and c = 16.002 Å (Reeder and Markgraf, American Mineralogist 71, 795, 1986; COD 9001004). The relaxed volume is 7.1% larger. In the measured cell, the relaxed fractional coordinates put every atom within 0.02 Å of its measured place."], "notes_on_the_results": {"notes": ["Relaxed CaMg(CO₃)₂: space group R-3, 10 atoms in the primitive cell, 11.43 Å³ per atom, 2.68 g/cm³", "Neighbours: Ca has 6 O at 2.43 Å [CaO₆ octahedron, angles 87 to 93°]. Mg has 6 O at 2.14 Å [MgO₆ octahedron]. C has 3 O at 1.30 Å. O has 1 C at 1.30 Å, 1 Mg at 2.14 Å and 1 Ca at 2.43 Å. The shortest Ca–Mg distance is 3.95 Å.", "Formation energy: −2.025 eV per atom, from fcc Ca (space group Fm-3m), hcp Mg (space group P6_3/mmc), graphite (space group P6_3/mmc) and O₂ molecules.", "Magnetism: no moments survive from a start with parallel spins.", "Band gap (revPBE): 5.10 eV, indirect, from a point near k = (0.56, −0.13, 0.56) to the zone-boundary point k = (0, 0, 1.5). The least direct gap is 5.49 eV, at the zone-boundary point k = (0, 0.5, 1). Here k is in the reciprocal axes of the conventional cell."]}, "run_times": {"this_calculation": ["revPBE single point, 2 runs (10 atoms): 6 s (432 k-points) and 7 s (98 k-points, spin-polarised) on 4 vCPUs (Intel Xeon).", "revPBE relaxation (10 atoms, 98 k-points, 8 steps): 28 s on 4 vCPUs (Intel Xeon).", "revPBE single point with band energies, 2 runs (10 atoms, 81 k-points): 10 s (bands at 89 k-points) and 16 s (bands at 140 k-points) on 4 vCPUs (Intel Xeon).", "Together these used 4.5 vCPU-minutes."]}}